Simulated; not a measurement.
{"formula": "K2PbBe2F8", "space_group": "R-3m", "property": "elastic stiffness", "method": {"name": "r²SCAN, from the stresses under strains of about 1% with the atoms relaxed, at 0 K", "program": "dft", "known_error": "In our tests of r²SCAN on semiconductors and insulators without moments, the bulk modulus was typically 6% from the measured one (167 crystals), and the shear modulus 4%, mostly too high (57)."}, "notes": ["The constants are the independent ones, in Voigt's notation, with x along a and y in the plane of a and b.", "The first three moduli are a polycrystal's, as Hill's means of Reuss's and Voigt's bounds, and they give the sound speeds and the Debye temperature. The hydrostatic bulk modulus is a single crystal's, in the limit of zero pressure. The minimum conductivity is Cahill's estimate of what vibrations alone would carry in the same solid fully disordered, at high temperature, and isn't the crystal's.", "An elastically stable crystal can still have unstable vibrations.", "The values leave out spin–orbit coupling.", "The remaining notes are on the crystal's structure and ground state.", "Without spin–orbit coupling, the gap in r²SCAN of a halide of Tl or Pb is typically about 10% too narrow.", "With spin–orbit coupling a gap in r²SCAN is usually too narrow, so it needn't be nearer the real one than the gap without."], "structure": {"cell": {"a": 5.401, "c": 20.465}, "sites": [["K", "6c", 0, 0, 0.2025], ["Pb", "3a", 0, 0, 0], ["Be", "6c", 0, 0, 0.403], ["F", "6c", 0, 0, 0.3279], ["F", "18h", 0.1566, 0.8434, 0.5717]], "relaxed_in": "r²SCAN", "starting_structure": "a measured one from the Crystallography Open Database"}, "values": {"bulk_modulus_GPa": 49.6, "shear_modulus_GPa": 22.2, "young_modulus_GPa": 58.0, "poisson_ratio": 0.31, "elastically_stable": true, "elastic_constants_GPa": {"C11": 75.1, "C12": 39.8, "C13": 30.7, "C33": 94.0, "C44": 24.1, "C14": -1.5}, "density_g_per_cm3": 4.39, "hydrostatic_bulk_modulus_GPa": 49.6, "bulk_modulus_bounds_GPa": [49.6, 49.6], "shear_modulus_bounds_GPa": [21.7, 22.7], "universal_anisotropy_index": 0.24, "bulk_over_shear_modulus": 2.23, "young_moduli_along_x_y_z_GPa": [51.3, 51.3, 77.6], "linear_compressibilities_along_x_y_z_per_TPa": [7.1, 7.1, 6.0], "longitudinal_sound_speed_km_per_s": 4.25, "transverse_sound_speed_km_per_s": 2.25, "mean_sound_speed_km_per_s": 2.51, "debye_temperature_K": 316, "minimum_lattice_thermal_conductivity_W_per_m_K": 0.87}, "measured": ["Measured: density 4.29 g/cm³ (palmierite type, X-ray diffraction)."], "ground_state": {"method": "r²SCAN", "program": "dft", "energy_above_hull_meV_per_atom": 0, "magnetic_order": "none"}, "run_times": {"this_property": ["r²SCAN relaxation in a fixed cell for the elastic constants, 4 runs (13 atoms, 128 k-points): from 10 s to 14 s (both of those: 5 steps) on 16 vCPUs (AMD EPYC), summing to 50 s.", "r²SCAN relaxation in a fixed cell for the elastic constants (13 atoms, 128 k-points, 1 step): 10 s on 4 vCPUs (AMD EPYC).", "Together these used 14 vCPU-minutes."]}}